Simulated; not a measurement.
{"formula": "V4Mn3Fe", "space_group": "Pmmm", "property": "magnetocrystalline anisotropy and orbital moments", "method": {"name": "r²SCAN with spin–orbit coupling, in the projected form, by second variation, summed by tetrahedra", "program": "dft", "known_error": "On 20 ferromagnetic metals in our tests, given their measured structures and orders, it had the measured easy direction for 16 and the anisotropy constant within a factor of two for 10, but another order can reverse its sign. r²SCAN has no unique form for spins that can tilt. On 60 random magnets with small cells, in the DFT code but with smearing, older PAW data and coarser k-meshes, the spin–orbit part in its multicollinear form, which we trust less, differed from the projected form's by a median of 21%, and had the other sign for 6. In the projected form, second variation came within 10% of self-consistent runs for 56 of the 58 of those that had both."}, "notes": ["The anisotropy is for 0 K, and includes the dipolar energy. We haven't tested the orbital moments against measurements.", "The remaining notes are on the crystal's structure and ground state.", "r²SCAN puts the magnetic metals Cr, Fe and Co too low in energy beside many of their compounds, so one that has been made can seem unstable, most of all where that element is among its competing phases.", "r²SCAN can give a metal moments that are too large, or that the real one lacks, and can choose the wrong order.", "r²SCAN's large moments on V made several metals' volumes over 5% too large in our tests."], "structure": {"cell": {"a": 2.978, "b": 4.224, "c": 8.458}, "sites": [["V", "1a", 0, 0, 0], ["V", "1c", 0, 0, 0.5], ["V", "2r", 0, 0.5, 0.2535], ["Mn", "1f", 0.5, 0.5, 0], ["Mn", "2s", 0.5, 0, 0.2495], ["Fe", "1h", 0.5, 0.5, 0.5]], "relaxed_in": "r²SCAN", "starting_structure": "a calculated one from the Alexandria database"}, "values": {"anisotropy_constant_MJ_per_m3": 0.05, "anisotropy_energy_meV_per_magnetic_atom": 0.0041, "easy_axis": "c", "hard_axis": "a", "direction_is_clear_of_the_k_point_error": true, "spin_magnetisation_T": 0.16, "orbital_moments_μB": {"spins along c": {"V1": -0.024, "V2": -0.032, "V3": -0.024, "Mn1": 0.01, "Mn2": 0.01, "Fe": 0.043}, "spins along b": {"V1": -0.025, "V2": -0.024, "V3": -0.027, "Mn1": 0.01, "Mn2": 0.01, "Fe": 0.041}}}, "ground_state": {"method": "r²SCAN", "program": "dft", "energy_above_hull_meV_per_atom": 5, "magnetic_order": "ferrimagnetic"}, "notes_on_the_results": {"notes": ["In the calculated order, spins are opposed in all of the Fe–V3 pairs at 2.56 Å and in all of the Mn2–V1 pairs at 2.58 Å. An element's sites are numbered as they come in the structure. The real crystal's pattern can be another.", "Spin–orbit coupling is added to the collinear state by second variation. In r²SCAN the spin moments within atomic spheres are V1 −2.03, V2 −1.90, V3 −1.95, Mn1 2.86, Mn2 2.84, Fe 2.60 μB. The magnetic atoms are taken to be those of V1, V2, V3, Mn1, Mn2 and Fe.", "The easiest direction is c. Spins along b cost 0.0041 meV per magnetic atom more, and along a, the hardest, 0.0096. The barrier between the first two is K = 0.050 MJ/m³, to within about 0.008 from the k-points and how they are summed.", "In meV per magnetic atom, the energy along b less that along c is made of +0.0042 from spin–orbit coupling in second variation with smearing, −0.0003 from removing the smearing and +0.0002 from the dipolar fields between the atoms (without a sample's shape). Half the change in each element's spin–orbit energy is V +0.0004, Mn +0.0006, Fe +0.0030. That splits what two elements cause together equally between them, and would add up to the first part if second order were exact.", "Orbital moments are means over a site's atoms, projected on orthogonalised (Löwdin) atomic orbitals, in second variation, and positive where parallel to the atom's spin.", "The anisotropy field 2|K|/M would be 0.79 T and the hardness 1.58, but no field, magnetic hardness or energy product is given as a value where μ₀M is under 0.2 T.", "The dipolar part is summed over the spin density of the run without spin–orbit coupling. It leaves out each atom's field on itself, taking an atom to be all the points that lie nearest to it. With touching spheres as the atoms, it would be +0.0003 meV per magnetic atom, in place of +0.0002.", "In its projected form, r²SCAN sees the spin density only along the direction that is being tested, so a tilt of the spins away from that direction has no exchange field.", "The finest k-mesh has 3,920 points. The directions' energies are summed on it by tetrahedra, which have no smearing but converge more slowly with the k-mesh. The density, the spin and orbital moments and the elements' shares have a Gaussian smearing of 0.1 eV. The PAW data and the cutoff, of 561 eV, are the defaults of the DFT code."]}, "run_times": {"this_property": ["r²SCAN single point (8 atoms, 490 k-points, spin-polarised): 26 s on 4 vCPUs (Intel Xeon).", "NumPy and SciPy, dipolar sum over the spin density: 4 s on 4 vCPUs (Intel Xeon).", "r²SCAN single point with force-theorem magnetic anisotropy, continued from the converged state (8 atoms, 490 k-points, 3,920-point k-mesh for the non-self-consistent bands, spin-polarised): 4.6 min on 4 vCPUs (Intel Xeon).", "Together these used 20 vCPU-minutes."]}}